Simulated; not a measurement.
{"formula": "Y5SiBi4", "space_group": "I4/m", "property": "plasma frequency and Fermi velocity", "method": {"name": "r²SCAN+rVV10", "program": "The DFT code and BoltzTraP2 26.3.1", "known_error": "In our tests on 28 metals, its plasma frequencies missed the measured ones by 13% in the median and were mostly too high, most of all in the magnets Fe and FeSn, at 1.7 and 2.6 times the measured."}, "notes": ["BoltzTraP2 interpolated the bands from 112 irreducible k-points. The sums over the Fermi surface are at 300 K, without spin–orbit coupling. The plasma frequency is Drude's, unscreened. All electrons are taken to have one mean free path λ, which isn't calculated. Correlations that make electrons heavier are left out."], "values": {"plasma_frequency_eV": 2.98, "rms_fermi_velocity_1e5_m_per_s": 6.34, "resistivity_times_mean_free_path_1e-16_ohm_m2": 36.9, "lowest_plasma_frequency_eV": 2.97, "highest_plasma_frequency_eV": 3.0, "resistivity_times_mean_free_path_along_best_axis_1e-16_ohm_m2": 36.5, "resistivity_times_mean_free_path_along_worst_axis_1e-16_ohm_m2": 37.1}, "structure": {"cell": {"a": 9.802, "c": 6.213}, "sites": [["Y", "2a", 0, 0, 0], ["Y", "8h", 0.2175, 0.4029, 0], ["Si", "2b", 0, 0, 0.5], ["Bi", "8h", 0.0934, 0.6965, 0]], "relaxed_in": "r²SCAN+rVV10", "starting_structure": "a calculated one from the Alexandria database"}, "ground_state": {"method": "r²SCAN+rVV10", "program": "dft", "energy_above_hull_meV_per_atom": 86, "magnetic_order": "none"}, "notes_on_the_results": {"notes": ["The plasma frequency is 2.97 eV in the ab plane and 3.00 along c, with a root mean square of 2.98. On their own k-mesh, these sums have 0.25 states per eV and atom at the Fermi level.", "The resistivity times λ is 37.1 × 10⁻¹⁶ Ω m² in the ab plane and 36.5 along c, with a harmonic mean of 36.9."]}, "run_times": {"this_property": ["r²SCAN+rVV10 single point with band energies, 3 runs (10 atoms, 160 k-points): from 9 s (bands at 42 k-points) to 25 s (bands at 320 k-points) on 16 vCPUs (Intel Xeon), summing to 56 s.", "BoltzTraP2, band interpolation and Boltzmann transport, 2 runs (10 atoms, 6 bands): 4 s (42 irreducible k-points) and 4 s (112 irreducible k-points) on 4 vCPUs (AMD EPYC).", "Together these used 15 vCPU-minutes."]}}